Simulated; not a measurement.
{"formula": "MgHgSe2", "space_group": "P-4m2", "property": "lattice thermal conductivity", "of": {"temperature_K": 600}, "method": {"name": "the phonons' Boltzmann equation with three-phonon, four-phonon and isotope scattering, and wave-like tunnelling between branches, on forces from r²SCAN+rVV10", "program": "The DFT code, phono3py 4.13 and FourPhonon 1.3, with our own scripts for the force constants", "known_error": "In our tests near 300 K, some in PBEsol, crystals that were too anharmonic for this method or had imaginary modes came out at 0.3 to 4 times the measured value."}, "notes": ["Mg and Hg are ordered here on sites with like surroundings, over which a real sample may mix them at random. The conductivity is the ordered model's. Scattering by disorder is left out, so the disordered alloy's may be several times lower, above all where it mixes unlike masses.", "Wavevectors q are in the reciprocal axes of the conventional cell.", "The values leave out spin–orbit coupling.", "The remaining notes are on the crystal's structure and ground state.", "Without spin–orbit coupling, a narrow gap in r²SCAN+rVV10 of a compound of Sb, Te, Hg or Tl can be too wide as well as too narrow."], "caution": "Some of these results are doubtful; see the notes after them.", "values": {"conductivity_W_per_m_K": null}, "structure": {"cell": {"a": 4.298, "c": 5.941}, "sites": [["Mg", "1a", 0, 0, 0], ["Hg", "1c", 0.5, 0.5, 0.5], ["Se", "2g", 0, 0.5, 0.2355]], "relaxed_in": "r²SCAN+rVV10", "starting_structure": "a guess, made by putting other elements into a structure that a learned potential had relaxed, and scaling its cell"}, "ground_state": {"method": "r²SCAN+rVV10", "program": "dft", "energy_above_hull_meV_per_atom": 37, "magnetic_order": "none"}, "notes_on_the_results": {"notes": ["The conductivity isn't settled, since in displacements as large as thermal motion's at 600 K the cubic forces are 35.7% of the harmonic ones, and we trust force constants of the lattice at rest only up to 30%. The fitted force constants give no imaginary phonon.", "Its phonons' widths are on average 16.4% of their frequencies, counting none as over 100%, where we trust this perturbation theory only up to 8%. Without four-phonon scattering, whose calculated rates are unsure once they are so high, the mean width would be 9.7%. The solution itself came to 0.59 W/(m K), as a mean over directions. That and the figures below may be far off, and count as no values. In our tests, crystals that were too anharmonic mostly came out at 0.4 to 0.9 times their measured conductivities, but CuI at 4 times. The force constants were fitted to the forces in 128 randomly displaced supercells, with Born charges found by perturbation theory with r²SCAN.", "By direction, the solution came to 0.68 W/(m K) in the plane of a and b, and 0.42 along c.", "The heat capacity is 1.49 MJ/(m³ K). In displacements as large as classical thermal motion's, the cubic forces are 36% of the harmonic ones. The strongest bonds set that figure, which says little of a loosely held atom. Over all the modes, most of which carry little heat, the phonons' widths are on average 16.4% of their frequencies, and would be 9.7% without four-phonon scattering. Four-phonon collisions make 50% of the scattering of those that carry the heat.", "Half of the heat is carried by phonons below 52 cm⁻¹, and nine tenths below 101, in a spectrum that reaches 311 and whose widest gap runs from 181 to 262. Half is carried by free paths of over 2.5 nm, in modes that hold 3.3% of the heat capacity. Half is carried by phonons that are faster than 1.9 km/s, and half by those that live longer than 1.2 ps. These medians follow whichever modes still carry the heat, so more scattering can raise them.", "By frequency, in steps of 20 cm⁻¹ from zero, the shares of the heat are 27, 16, 14, 22, 10, 5 and 2%, with 3% above 140. By branch, counted from the lowest at each wavevector, the first 6 carry 13, 21, 13, 25, 24 and 0%, and the other 6 together 3%.", "These are the 8 modes with the largest shares of the heat on this mesh of 3,757 wavevectors, each with its number of equivalent wavevectors, its frequency, speed and lifetime, and their joint share: branch 2 at q = (1/17, 0, 0), ×4, 9 cm⁻¹, 2.0 km/s, 49 ps, 3.3%; branch 1 at q = (1/17, 0, 1/13), ×8, 7 cm⁻¹, 1.4 km/s, 52 ps, 2.9%; branch 3 at q = (0, 0, 1/13), ×2, 14 cm⁻¹, 3.1 km/s, 28 ps, 2.2%; branch 3 at q = (1/17, 0, 0), ×4, 16 cm⁻¹, 3.1 km/s, 12 ps, 2.0%; branch 1 at q = (1/17, 0, 0), ×4, 5 cm⁻¹, 1.1 km/s, 82 ps, 1.9%; branch 2 at q = (1/17, 0, 1/13), ×8, 9 cm⁻¹, 1.4 km/s, 33 ps, 1.8%; branch 2 at q = (1/17, 1/17, 0), ×4, 11 cm⁻¹, 1.6 km/s, 39 ps, 1.4%; branch 3 at q = (1/17, 0, 1/13), ×8, 23 cm⁻¹, 3.0 km/s, 4.5 ps, 1.2%. The modes nearest Γ also stand for the longer waves that the mesh misses, so their shares, and those of the lowest frequencies, depend on the mesh. The four-phonon rates are sampled at random, so the lifetime and share of a mode that is scattered mostly that way can be far off.", "It would be 95% higher without four-phonon scattering, the same with one isotope of each element, and the same by relaxation times, which treat every collision as resisting the flow. Tunnelling between modes gives 26% of it, or 0.15 W/(m K), which is left out of the shares of the heat above. Our own correction for the longest sound waves, which phono3py's mesh samples poorly, gives 6% of the conductivity. In grains of 100 nm, whose walls scatter every phonon, it is 0.54 W/(m K), or 92% as much. That includes 0.15 W/(m K) of tunnelling, which was calculated again with the walls' scattering added to the modes' widths. Of the heat in those grains, tunnelling aside, half is carried below 57 cm⁻¹ and nine tenths below 104, and the lowest three branches carry 41%. With tunnelling, the conductivity within such a grain is 0.64 W/(m K) along a, 0.64 along b and 0.35 along c. Tunnelling isn't calculated again for the mean values without four-phonon scattering and with one isotope of each element, but is held at 0.15 W/(m K).", "By the fitted force constants, the lowest optical mode at Γ is 34 cm⁻¹, moving the atoms mostly perpendicular to c, with 51% of its kinetic energy on Se, 32% on Hg and 17% on Mg; and the lowest mode of the waves that double the cell, at M, is 10 cm⁻¹, moving the atoms mostly along c, with 85% of its kinetic energy on Hg and 15% on Se. Under 40 cm⁻¹ the fit can be off by tens of cm⁻¹, and can hide a weak instability. A mode can be low because its atoms are heavy, so these shares needn't show which atom is held most loosely.", "At 600 K its phonons are strongly damped. Heat then also shifts their frequencies, which is left out, and can change the value by a third or more.", "A separate calculation of its harmonic spectrum, by frozen waves, found no imaginary mode at its own wavevectors."]}, "run_times": {"this_property": ["Drawing of randomly displaced supercells: 1 s on 4 vCPUs (AMD EPYC).", "r²SCAN+rVV10 single point, 62 runs: from 6 s (24 atoms, 12 k-points) to 28 s (32 atoms, 3×3×3 k-mesh) on 16 vCPUs, summing to 11 min.", "r²SCAN+rVV10 single point, 70 runs: from 6 s (16 atoms, 2×2×2 k-mesh) to 19 s (28 atoms, 2×2×2 k-mesh) on 4 vCPUs (AMD EPYC), summing to 13 min.", "r²SCAN DFPT permittivity and Born charges with their ground state (4 atoms, 192 k-points, 800-point k-mesh for the density and further k-points of its own for the field's response): 47 s on 4 vCPUs (AMD EPYC).", "phono3py and FourPhonon, phonon Boltzmann transport with three-phonon scattering and randomly sampled four-phonon processes, after a fit of force constants to given forces (4 atoms, 3,757 three-phonon q-points): 4.6 min on 16 vCPUs (AMD EPYC).", "Together these used 5.1 vCPU-hours."]}}